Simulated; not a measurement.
{"formula": "Li2SrCeF8", "space_group": "I-4", "property": "elastic stiffness", "method": {"name": "r²SCAN, from the stresses under strains of about 1% with the atoms relaxed, at 0 K", "program": "dft", "known_error": "In our tests of r²SCAN on semiconductors and insulators without moments, the bulk modulus was typically 6% from the measured one (167 crystals), and the shear modulus 4%, mostly too high (57)."}, "notes": ["The constants are the independent ones, in Voigt's notation, with x along a and y in the plane of a and b.", "The first three moduli are a polycrystal's, as Hill's means of Reuss's and Voigt's bounds, and they give the sound speeds and the Debye temperature. The hydrostatic bulk modulus is a single crystal's, in the limit of zero pressure. The minimum conductivity is Cahill's estimate of what vibrations alone would carry in the same solid fully disordered, at high temperature, and isn't the crystal's.", "An elastically stable crystal can still have unstable vibrations.", "The remaining notes are on the crystal's structure and ground state.", "The gap of a halide in r²SCAN is typically 25 to 35% too narrow, by our tests."], "structure": {"cell": {"a": 5.261, "c": 11.339}, "sites": [["Li", "2a", 0, 0, 0], ["Li", "2c", 0, 0.5, 0.25], ["Sr", "2b", 0, 0, 0.5], ["Ce", "2d", 0, 0.5, 0.75], ["F", "8g", 0.1411, 0.2726, 0.9111], ["F", "8g", 0.1698, 0.7777, 0.3215]], "relaxed_in": "r²SCAN", "starting_structure": "a calculated one from the Alexandria database"}, "values": {"bulk_modulus_GPa": 68.9, "shear_modulus_GPa": 25.2, "young_modulus_GPa": 67.3, "poisson_ratio": 0.34, "elastically_stable": true, "elastic_constants_GPa": {"C11": 94.5, "C12": 48.5, "C13": 53.7, "C33": 127, "C44": 28.7, "C66": 23.1, "C16": 10.3}, "density_g_per_cm3": 4.17, "hydrostatic_bulk_modulus_GPa": 68.0, "bulk_modulus_bounds_GPa": [68.0, 69.8], "shear_modulus_bounds_GPa": [23.5, 26.8], "universal_anisotropy_index": 0.72, "bulk_over_shear_modulus": 2.74, "young_moduli_along_x_y_z_GPa": [53.5, 53.5, 87.0], "linear_compressibilities_along_x_y_z_per_TPa": [5.92, 5.92, 2.86], "longitudinal_sound_speed_km_per_s": 4.96, "transverse_sound_speed_km_per_s": 2.46, "mean_sound_speed_km_per_s": 2.76, "debye_temperature_K": 349, "minimum_lattice_thermal_conductivity_W_per_m_K": 0.99}, "ground_state": {"method": "r²SCAN", "program": "dft", "energy_above_hull_meV_per_atom": 4, "magnetic_order": "none"}, "run_times": {"this_property": ["r²SCAN relaxation in a fixed cell for the elastic constants, 5 runs (12 atoms, 128 k-points): from 8 s (2 steps) to 32 s (5 steps) on 16 vCPUs (Intel Xeon), summing to 1.8 min."]}}